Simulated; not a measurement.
{"formula": "MgF2", "space_group": "Pbcn", "property": "point defect", "of": {"defect": "interstitial Li"}, "method": {"name": "HSE06 supercell at one k-point, with the atoms held where r²SCAN left them after a search in PBEsol, and corrected for its size", "program": "VASP 6.6.1, with our DFT code for the band gap and the permittivities, and pydefect 0.10.1 for the correction", "known_error": "This sort of defect wasn't checked systematically, but donors' levels deeper than 0.1 eV were 0.3 eV from measured ones on average, and anion vacancies' 0.5 eV."}, "notes": ["Charges from +1 to −1 were calculated, in a supercell of 96 atoms whose images lie 10.7 Å apart. There, at one mean-value k-point, away from Γ, VASP relaxed eight defect structures with PBEsol, and then, with r²SCAN, the best at each charge that the defect held. A relaxation stops, often at its first step in the second functional, once it is predicted to gain under 4 meV more in the first or 8 meV in the second, and that gain is counted. One that runs out of steps may have up to 50 meV left. The size correction (after Kumagai and Oba) uses a static permittivity of 5.3 to 5.5 by axis.", "Only the nearest neighbours are listed, so longer bonds may be left out.", "The remaining notes are on the crystal's structure and ground state.", "The gap of a halide in r²SCAN is typically 25 to 35% too narrow, by our tests."], "caution": "Some of these results are doubtful; see the notes after them.", "values": {"host_band_gap_eV": 9.66, "stable_charges": [1, 0], "transition_levels": [{"charges": "+1/0", "above_valence_band_eV": 9.41, "below_conduction_band_eV": 0.25, "kind": "shallow donor"}]}, "structure": {"cell": {"a": 4.582, "b": 5.554, "c": 5.045}, "sites": [["Mg", "4c", 0, 0.1565, 0.25], ["F", "8d", 0.2297, 0.1151, 0.5822]], "relaxed_in": "r²SCAN", "starting_structure": "a calculated one from the Materials Cloud three-dimensional crystals database, as copied in the data set Massive Atomic Diversity"}, "ground_state": {"method": "r²SCAN", "program": "our DFT code", "energy_above_hull_meV_per_atom": 7, "magnetic_order": "none"}, "notes_on_the_results": {"notes": ["VASP then ran HSE06 on two of the defect's structures and on the perfect cell, with the atoms held. Those are the states that were stable in r²SCAN or might become so, and the hybrid hasn't tested any other charge. The valence-band top is the perfect cell's highest level, moved by r²SCAN's step from its k-point to the true top, and the gap of 9.7 eV is HSE06's by our DFT code.", "As the Fermi level rises through the gap, the defect's charge goes from +1 to 0. (+1/0) is shallow: no deeper state of its electron was found, and a hydrogen-like model with a calculated band mass of 0.53 free-electron masses binds it by roughly 0.25 eV. No negative state was found to be stable in the gap.", "Counting from the valence-band top, the study from r²SCAN's energies, in the same gap, has (+1/0) shallow, about 0.25 eV from the conduction-band bottom by a hydrogen-like model.", "At a charge of +1, it has 6 F at 1.91 to 1.98 Å.", "In HSE06 some of the charge is in a band at a charge of 0, so that state is left out.", "These further numbers aren't settled. A state at a charge of 0 isn't counted, since some of the charge is in a band. If it is counted, then by HSE06's own states, at +1 and 0, (+1/0) lies 0.16 eV below the conduction-band bottom. The energy of so spread an electron depends on the cell. At its one k-point, the perfect crystal's lowest empty level lies 0.36 eV above the conduction-band bottom, and the electron gains up to 0.13 eV by exchange with itself.", "A shallow level's depth isn't the hybrid's own, since the model takes its mass and permittivity from the study in r²SCAN. HSE06 often makes so wide a gap too narrow, by a few tenths of an eV or, in the widest, by over 2 eV, so levels may lie further from one edge or both than is given, and one just inside the true gap may be missed.", "The remaining notes are on the crystal's structure and ground state.", "The crystal lies 7 meV per atom above another structure of this formula, one from the Materials Project in space group P4_2/mnm."]}, "run_times": {"this_property": ["Our DFT code, r²SCAN single point (12 atoms, 72 k-points): 3 s on 4 vCPUs (AMD EPYC 9R05).", "Our DFT code, HSE06 single point with band energies (12 atoms, 54 k-points, bands at 1 k-point): 17 s on 16 vCPUs (AMD EPYC).", "Our DFT code, r²SCAN single point with band energies (12 atoms, 192 k-points, bands at 4 k-points): 9 s on 4 vCPUs (AMD EPYC).", "Our DFT code, r²SCAN DFPT Γ-point phonons, permittivity and Born charges with their ground state (12 atoms, 72 k-points, further k-points of its own for the field's response): 13 s on 16 vCPUs (AMD EPYC).", "pydefect, finite-size charge corrections, 9 runs: 2 to 3 s each on 4 vCPUs (AMD EPYC), summing to 23 s.", "Its runs, timed or not, include those on the perfect crystal, and the semilocal search for the defect's structures."]}}